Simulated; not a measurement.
{"property": "how strain changes a hop's barrier", "host": "zinc-blende BN", "formula": "BN", "defect": "an interstitial Ge", "symbol": "Ge_i", "method": "Plane-wave PAW DFT, in a supercell of 256 sites with one k-point away from Γ, Gaussian smearing of 0.01 eV and no symmetry, at 0 K and without vibrations, dispersion or spin–orbit coupling. The starts are the lowest form and the highest saddle of the lowest path for long-range travel that a search with elastic bands had found in r²SCAN, without strain and with an older build. r²SCAN relaxed the atoms to 0.005 eV/Å without strain, and to 0.01 at each strain of the series. The saddle, to twice those forces, came from a minimum-mode search that tested its curvature and order once but not its ends, and was mostly followed by relaxations across that mode and our own Newton steps along it. HSE06 and PBEsol each moved the atoms again, without strain. Each method has its own lattice and elastic constants, and its cutoff's middle is 570 eV in r²SCAN, 510 eV in HSE06 and 510 eV in PBEsol. Each relaxed cell was searched for lower electronic states. A strained one starts from the unstrained structure and magnetic order, so another form may come lower under strain. Dipoles come from the stress less the perfect supercell's, averaged over the defect's own symmetry.", "known_error": "This kind missed its check against measurements. The main methods missed five measured migration volumes, all small, by 93% of their mean size on average. Only one was in a host with a gap, germanium, where r²SCAN has the right sign but over twice the size. No saddle's anisotropy was checked. A migration volume can depend on the supercell's size, mostly in oxides and Ge. In r²SCAN a larger supercell changed 13 of 77 migration volumes by over 10% and 0.5 Å³, with a median of 19% among those. Ten of them were among the 32 in oxides, and two among the five in Ge.", "definitions": "Strain and stress are positive in tension. The conventional cell's a lies along x and its b in the plane of x and y, and tensors are listed as xx, yy, zz, yz, xz and xy. The elastic dipole is minus the formation energy's slope in the strain, with the atoms' chemical potentials fixed. The relaxation volume is that energy's slope in the pressure, where 1 Å³ is 6.24 meV/GPa. It's the crystal's change of volume at a fixed number of sites. An atom's listed neighbours are only its nearest, and may leave out bonds that are over about a tenth longer. The barrier is the saddle's energy over the lowest form's, which needn't lie beside it, and leaves out the defect's formation. The migration dipole is the saddle's less the mean over the lowest form's orientations, and a positive migration volume means that pressure raises the barrier. Under biaxial strain the crystal is a film on the named plane with a free face, and under uniaxial stress a bar along the named direction with free sides, both by linear elasticity. Slopes are for the printed orientation under each equivalent plane or direction. The series takes at each sign the one that lowers the energy most, as if the defect could turn, and does so for the form and the saddle separately, so it gives the easiest copy of this hop, which needn't be enough for long-range travel. The barrier's slopes hold only while a strain splits the lowest form's orientations by less than kT.", "notes": ["In its lowest form the added Ge has taken a site of B, and the lattice nearby has made room for the B that it ousted.", "This charge needn't be the stable one at a given Fermi level.", "At a biaxial strain of +2% in r²SCAN, the saddle may have changed its form, as an atom moved 0.58 Å and its energy is 101 meV lower than the stresses account for."], "host_crystal": {"space_group": "F-43m", "a_b_c_Å": {"r²SCAN": [3.61, 3.61, 3.61], "HSE06": [3.596, 3.596, 3.596], "PBEsol": [3.606, 3.606, 3.606]}, "volume_per_atom_Å3": {"r²SCAN": 5.88, "HSE06": 5.81, "PBEsol": 5.86}, "bulk_modulus_GPa": {"r²SCAN": 390, "HSE06": 404, "PBEsol": 386}, "elastic_constants_in_r²SCAN_GPa": {"C11": 823, "C12": 174, "C44": 467}, "band_gap_eV": {"r²SCAN": 5.0, "HSE06": 5.8, "PBEsol": 4.29}, "gap_under_pressure_meV_per_GPa": {"r²SCAN": 3.3, "HSE06": 3.3, "PBEsol": 2.7}}, "lowest_form": {"charge": 0, "net_spin_μB": 0, "structure_in_r²SCAN": {"point_group_within_0.04_Å": "m", "in_words": "One Ge has 4 N at 1.81 to 1.95 Å and 1 B at 1.97 Å, and lies 0.35 Å from a site of B, which in the perfect crystal has 4 neighbours at a mean 1.56 Å. One B lies between the sites, with 2 N at 1.40 to 1.44 Å and 1 B at 1.46 Å. One B lies between the sites, with 1 B at 1.46 Å, 2 N at 1.51 Å and 1 Ge at 1.97 Å. A site of B, which in the perfect crystal has 4 neighbours at a mean 1.56 Å, is empty, with 4 N at 1.80 to 1.88 Å from its middle. The host's other largest moves are N by 0.57 Å.", "nearest_atoms_Å": ["B -0.48 -0.48 -0.74", "B -0.20 -0.20 0.66", "Ge 1.13 1.13 0.09", "N -1.43 -1.43 -1.14", "N 0.39 0.39 -1.47", "N 0.55 -1.43 1.12", "N -1.43 0.55 1.12", "N 2.44 0.34 1.05", "N 0.34 2.44 1.05", "N 2.29 2.29 -0.97"]}, "Bader_charges_and_volumes_in_r²SCAN": "Ge +1.86 e and 7.2 Å³; B +0.92 e and 4.0 Å³; B +1.26 e and 3.1 Å³; the perfect host's B +2.26 e and 1.5 Å³; the perfect host's N -2.26 e and 10.3 Å³", "elastic_dipole_eV": {"r²SCAN": [41.1, 41.1, 74.5, 7.5, 7.5, -6.8], "HSE06": [41.8, 41.8, 74.8, 7.5, 7.5, -6.6], "PBEsol": [40.3, 40.3, 71.2, 7.1, 7.1, -6.1]}, "relaxation_volume_Å3": {"r²SCAN": 21.4, "HSE06": 20.9, "PBEsol": 21.0}}, "saddle": {"charge": 0, "net_spin_μB": 0, "structure_in_r²SCAN": {"point_group_within_0.04_Å": "1", "in_words": "One Ge lies between the sites, with 2 N at 1.72 to 1.81 Å, 1 B at 1.81 Å, 1 B at 1.96 Å, 1 N at 2.07 Å and 1 B at 2.23 Å. One B lies between the sites, with 2 N at 1.48 to 1.51 Å, 1 N at 1.67 Å, 2 B at 1.78 to 1.79 Å and 1 Ge at 1.81 Å. A site of B, which in the perfect crystal has 4 neighbours at a mean 1.56 Å, is empty, with 3 N at 1.76 to 1.88 Å and 1 N at 2.08 Å from its middle. The host's other largest moves are N by 0.58 Å and N by 0.38 Å.", "nearest_atoms_Å": ["Ge -0.21 0.76 -0.16", "B -0.04 -1.00 0.23", "N 1.29 -0.86 0.87", "N -0.67 -1.01 -1.14", "N -0.61 -2.46 0.80", "N -0.76 1.36 1.35", "N 1.28 1.26 -1.06", "B 0.29 -1.60 1.88", "B -1.69 -1.62 -0.12", "B -1.64 2.11 -0.22", "B -1.56 0.28 -1.88"]}, "Bader_charges_and_volumes_in_r²SCAN": "Ge +1.21 e and 8.1 Å³; B +1.20 e and 3.4 Å³", "elastic_dipole_eV": {"r²SCAN": [45.1, 54.9, 54.7, 8.9, 0.9, -9.4], "HSE06": [45.7, 55.0, 54.5, 9.3, 0.9, -9.4], "PBEsol": [43.2, 51.8, 53.2, 9.0, 0.7, -7.9]}, "relaxation_volume_Å3": {"r²SCAN": 21.2, "HSE06": 20.5, "PBEsol": 20.5}}, "hop": {"largest_moves_between_its_ends": "B by (0.5, 1.1, -0.7) Å, Ge by (-0.4, 0.6, 0.6) Å and N by (0.2, -0.3, 0.8) Å", "barrier_eV": {"r²SCAN": 6.06, "HSE06": 6.14, "PBEsol": 5.36}, "migration_dipole_eV": {"r²SCAN": [-7.1, 2.6, 2.4, 8.9, 0.9, -9.4], "HSE06": [-7.1, 2.2, 1.6, 9.3, 0.9, -9.4], "PBEsol": [-7.3, 1.2, 2.6, 9.0, 0.7, -7.9]}, "migration_volume_Å3": {"r²SCAN": -0.3, "HSE06": -0.4, "PBEsol": -0.5}, "slopes_of_the_barrier": {"meV_per_%_of_biaxial_strain": {"(0 0 1)": {"r²SCAN": 55, "HSE06": 56, "PBEsol": 73}, "(0 1 0)": {"r²SCAN": 58, "HSE06": 64, "PBEsol": 53}, "(1 0 0)": {"r²SCAN": -81, "HSE06": -70, "PBEsol": -72}}, "meV_per_%_of_strain_under_uniaxial_stress": {"[1 1 0]": {"r²SCAN": 121, "HSE06": 122, "PBEsol": 115}, "[1 -1 0]": {"r²SCAN": -66, "HSE06": -65, "PBEsol": -41}, "[1 0 -1]": {"r²SCAN": 38, "HSE06": 41, "PBEsol": 34}, "[0 1 1]": {"r²SCAN": -129, "HSE06": -127, "PBEsol": -125}, "[0 1 -1]": {"r²SCAN": 47, "HSE06": 57, "PBEsol": 53}, "[1 0 1]": {"r²SCAN": 20, "HSE06": 24, "PBEsol": 20}}}, "classical_rates_with_an_assumed_prefactor_of_1e13_per_s": {"at_400_°C": {"log10_of_hops_per_s": {"r²SCAN": -32.4, "HSE06": -33.0, "PBEsol": -27.1}, "factor_at_1_GPa_of_pressure": {"r²SCAN": 1.0, "HSE06": 1.0, "PBEsol": 1.1}, "range_of_the_methods_in_decades": 5.8}}}, "agreement_of_the_methods": "Each of the defect's volumes and slopes has 3 methods. Of the 11 that aren't close to zero, they agree on every sign, and their range is a median 16% of the largest size.", "series_in_r²SCAN": {"hydrostatic_pressure": {"volume_change_%": [-1.5, 0.0, 1.5], "pressure_GPa": [6.04, 0.0, -5.69], "lowest_form": {"change_in_formation_energy_meV": [794, 0, -774], "mean_distance_from_Ge_to_its_4_nearest_N_Å": [1.85, 1.86, 1.87]}, "saddle": {"change_in_formation_energy_meV": [782, 0, -766], "mean_distance_from_Ge_to_its_2_nearest_N_Å": [1.758, 1.766, 1.774]}, "barrier_eV": [6.046, 6.059, 6.067]}, "biaxial_strain_on_(0 0 1)_unless_another_is_named": {"strain_%": [-2.0, -1.0, 0.0, 1.0, 2.0], "stress_GPa": [-19.91, -9.59, 0.0, 8.9, 17.17], "volume_change_per_unit_strain": 1.58, "lowest_form": {"plane": ["(0 0 1)", "(0 0 1)", null, "(0 1 0)", "(0 1 0)"], "change_in_formation_energy_meV": [1032, 512, 0, -975, -1934], "mean_distance_from_Ge_to_its_4_nearest_N_Å": [1.84, 1.85, 1.86, 1.871, 1.881]}, "saddle": {"plane": ["(0 1 0)", "(0 1 0)", null, "(1 0 0)", "(1 0 0)"], "change_in_formation_energy_meV": [1591, 781, 0, -898, -1976], "mean_distance_from_Ge_to_its_2_nearest_N_Å": [1.744, 1.755, 1.766, 1.773, 1.774]}, "barrier_eV": [6.617, 6.327, 6.059, 6.135, 6.017]}, "uniaxial_stress_along_[1 1 0]_unless_another_is_named": {"strain_%": [-1.0, 0.0, 1.0], "stress_GPa": [-9.6, 0.0, 8.99], "volume_change_per_unit_strain": 0.79, "lowest_form": {"direction": ["[1 1 0]", null, "[0 1 1]"], "change_in_formation_energy_meV": [189, 0, -585], "mean_distance_from_Ge_to_its_4_nearest_N_Å": [1.855, 1.86, 1.866]}, "saddle": {"direction": ["[1 1 0]", null, "[0 1 1]"], "change_in_formation_energy_meV": [288, 0, -540], "mean_distance_from_Ge_to_its_2_nearest_N_Å": [1.762, 1.766, 1.769]}, "barrier_eV": [6.158, 6.059, 6.103]}}, "run_times": ["r²SCAN relaxation and search for lower states of the perfect supercell, in the DFT code (256 atoms): 100 s on 8 vCPUs (AMD EPYC).", "r²SCAN relaxation and search for lower states, in the DFT code (257 atoms): 273 s on 8 vCPUs (AMD EPYC 9755).", "r²SCAN relaxations and searches for lower states under strain of the perfect supercell, in the DFT code, 6 runs (256 atoms): 153 to 431 s each on 8 vCPUs (AMD EPYC).", "r²SCAN relaxations and searches for lower states under strain, in the DFT code (257 atoms): 1,027 s on 8 vCPUs (AMD EPYC 9755).", "r²SCAN saddle search and search for lower states, in the DFT code (257 atoms): 1,802 s on 8 vCPUs (Intel Xeon).", "r²SCAN saddle searches and searches for lower states under strain, in the DFT code (257 atoms): 5,913 s on 8 vCPUs (Intel Xeon).", "HSE06 relaxation and search for lower states of the perfect supercell, in the DFT code (256 atoms): 29 s on one H200.", "HSE06 relaxation and search for lower states, in the DFT code (257 atoms): 27 s on one H100.", "HSE06 saddle search and search for lower states, in the DFT code (257 atoms): 37 s on one H100.", "PBEsol relaxation and search for lower states of the perfect supercell, in the DFT code (256 atoms): 63 s on 8 vCPUs (AMD EPYC).", "PBEsol relaxation and search for lower states, in the DFT code (257 atoms): 101 s on 8 vCPUs (AMD EPYC 9755).", "PBEsol saddle search and search for lower states, in the DFT code (257 atoms): 227 s on 8 vCPUs (AMD EPYC 9755)."]}